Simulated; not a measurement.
{"formula": "Ba2N", "space_group": "P-3m1", "property": "optical response and colour of a metal", "method": {"name": "r²SCAN+rVV10", "program": "dft", "known_error": "In our tests on 21 metals, its reflectance near 633 nm missed the measured one by 4 percentage points in the median, but by 19 to 28 in copper, TiN and AuAl₂, and in an earlier test by 38 in VN."}, "notes": ["The spectrum is that of independent particles, without local fields or spin–orbit coupling. The free electrons' damping isn't calculated, but taken as 0.1 eV. The transitions between bands are smeared by 0.1 eV, and their lifetimes, which would smooth peaks and dips, are left out.", "A reflectance is a flat surface's at normal incidence, and the colour is that of its mirror reflection in daylight. They and ε are means over polarisations. The film is free-standing and has that mean ε, and the sunlight is AM1.5G. The sphere is far smaller than the wavelength, and a value for a range is a mean over photon energy.", "Local fields would change ε most for light polarised perpendicular to its layers.", "The lowest plasmon is taken as the first energy at which ε₁ rises through zero with an ε₂ under 2, or under 5 if that zero is sharp. The strongest peak of energy loss can lie far higher."], "values": {"unscreened_plasma_energy_of_free_electrons_eV": 2.16, "least_unscreened_plasma_energy_over_polarisations_eV": 0.95, "polarisation_of_plasmon_and_onset": "across c", "lowest_plasmon_eV": 7.97, "interband_onset_eV": 0.41, "reflectance_percent": {"450 nm": 30, "550 nm": 27, "633 nm": 25, "650 nm": 25}, "permittivity_at_633_nm": {"ε1": 7.2, "ε2": 4.5}, "interband_ε2": {"0.5 eV": 2.6, "0.75 eV": 8.3, "1 eV": 3.9, "1.25 eV": 1.9, "1.5 eV": 1.7, "2 eV": 4.6, "3 eV": 7.1, "5 eV": 2.8}, "colour_CIELAB": {"L*": 59, "a*": -1, "b*": -5, "C*": 5}, "sunlight_absorbed_by_an_opaque_piece_percent": 73, "daylight_through_a_10_nm_film_percent": 55, "width_of_hyperbolic_range_eV": 0.24, "absorption_of_a_small_sphere_in_water_um2_per_um3": {"400 to 700 nm": 12, "700 to 1350 nm": 8.6}, "mean_interband_ε2_from_800_to_2500_nm": 3.9}, "structure": {"cell": {"a": 3.972, "c": 7.593}, "sites": [["Ba", "2d", "1/3", "2/3", 0.1968], ["N", "1a", 0, 0, 0]], "relaxed_in": "r²SCAN+rVV10", "starting_structure": "a calculated one from the Alexandria database"}, "ground_state": {"method": "r²SCAN+rVV10", "program": "dft", "energy_above_hull_meV_per_atom": 0, "magnetic_order": "none"}, "notes_on_the_results": {"notes": ["The free electrons' plasma energy is 2.16 eV (2.6 across c and 0.9 along c). The plasmon is given for light polarised across c, where the crystal conducts best. That polarisation's ε₁ first rises through zero at 1.17 eV, but with an ε₂ of 2.6 that is too damped to count as a plasmon. With such a loss a zero counts only if its width is under a fifth of its energy, and this one's width is 0.36 eV. The lowest zero that is sharp, or has little loss, is the plasmon at 7.97 eV. By axis, the lowest plasmons are: 7.97 eV (a zero at 1.17 eV is too damped) across c and none under 8 eV (a zero at 0.26 eV is too damped) along c.", "Up to 8 eV, the mean ε₂ of the transitions between bands has local peaks of 8.4 at 0.8 eV, 6.9 at 2.5 eV, 9.2 at 3.2 eV and 3.8 at 6.3 eV. For light polarised across c, the ε₂ of the transitions between bands first reaches 1 at 0.41 eV. A clear window, in which it stays under 1 just above the plasmon, is looked for only where the plasmon lies under 5 eV.", "At 633 nm, by axis, ε is 6.3 + 2.8i across c and 9.2 + 7.7i along c. Depending on the polarisation, it reflects 21% across c and 33% along c, a contrast of 12 points.", "Between 0.5 and 5 eV, a small sphere of it in water absorbs with its most prominent peak at 4.26 eV, where its cross-section for each volume is 66 μm² per μm³ and ε is −0.56 + 4.0i for the polarisation that absorbs most. The sphere's plasmon needs ε₁ near −3.5 and a small ε₂.", "From 0.31 eV to 0.55 eV the crystal is hyperbolic: ε₁ is negative for one polarisation and positive for another, and in both larger in size than ε₂. The loss matters least at 0.37 eV, where ε is −33 + 13i across c and 6.4 + 2.3i along c. Its lower end is set by the positive ε₁, and just beyond it ε is 2.8 + 3.2i along c. Its upper end is set by the negative ε₁, and just beyond it ε is −7.4 + 7.6i across c."]}, "run_times": {"this_property": ["r²SCAN+rVV10 single point with independent-particle optics (3 atoms, 726 k-points, 52 bands, k·p interpolation between the k-points): 25 s on 4 vCPUs (AMD EPYC)."]}}